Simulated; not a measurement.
{"formula": "CsTmS2", "space_group": "P6_3/mmc", "property": "relaxed structure and formation energy", "method": {"name": "r²SCAN+rVV10", "program": "our DFT code", "known_error": "On compounds with a large volume per atom in our tests, it missed measured formation enthalpies by 0.06 eV per atom and volumes by 1.7% on average. Its competing phases and elements may have used any of our builds. Put on one zero, their energies agreed within 0.13 meV per atom in nine of ten, but about one magnetic run in fifty ended in another state."}, "notes": ["A learned potential took the relaxation's first steps, and DFT finished it. No distortion of lower symmetry was looked for, except any that an order of spins or orbitals brings, so the crystal may be unstable against one.", "The hull is built from a list of measured and predicted phases of these elements, in the same method. Most of those were relaxed by a learned potential and then loosely by DFT, which in a few left the potential's cell as it was.", "Tm is calculated as trivalent, with its 4f electrons held in the core, so their moment and levels are left out. Its PAW file is pslibrary's, regenerated with an added f projector that was set by agreement with VASP.", "Holding 4f in the core leaves false steps in formation energy from one lanthanide to the next. The energy above the hull mostly cancels these steps. A frozen 4f shell overstates the lanthanides' contraction. In our r²SCAN tests against measured cells, insulators' volumes were typically 2% too large with Pr or Nd and 1 to 2% too small with Dy to Tm, against 0.5% too large with Y, La or Lu. Tm's empty 4f level may really lie below the conduction band, and narrow the gap.", "The gap in r²SCAN+rVV10 is usually too narrow, unless a real 4f level lies inside it."], "values": {"formation_energy_eV_per_atom": -2.179, "energy_above_hull_meV_per_atom": 0, "band_gap_eV": 2.5, "gap_is_direct": false, "least_direct_gap_eV": 3.21, "density_g_per_cm3": 5.51, "volume_Å3_per_atom": 27.59, "magnetic_order_without_4f_moments": "none", "dimensions_of_bonding": 3, "is_polar": false, "nearest_neighbours_Å": {"Tm–S": 2.72, "Cs–S": 3.44}, "neighbours": {"Cs": "6 S at 3.44 Å [distorted CsS₆ trigonal prism]", "Tm": "6 S at 2.72 Å [TmS₆ octahedron, angles 86 to 94°]", "S": "3 Tm at 2.72 Å and 3 Cs at 3.44 Å"}, "shortest_distances_of_other_pairs_Å": {"Cs–Cs": 3.99, "Tm–Tm": 3.99}, "lowest_mixture_of_other_formulas": [{"formula": "CsTm3S5", "space_group": "Pnma", "share_of_atoms": 0.562, "formation_energy_eV_per_atom": -2.346, "structure_is_by_analogy": true}, {"formula": "Cs3TmS3", "space_group": "C2/m", "share_of_atoms": 0.438, "formation_energy_eV_per_atom": -1.741, "structure_is_from": "OQMD"}], "energy_above_that_mixture_meV_per_atom": -98}, "structure": {"cell": {"a": 3.995, "c": 15.97}, "sites": [["Cs", "2c", "1/3", "2/3", 0.25], ["Tm", "2a", 0, 0, 0], ["S", "4f", "1/3", "2/3", 0.5905]], "relaxed_in": "r²SCAN+rVV10", "before_relaxation": {"source": "a calculated one from the Materials Project", "space_group": "P6_3/mmc", "cell": {"a": 4.018, "c": 16.084}, "sites": [["Cs", "2c", "1/3", "2/3", 0.25], ["Tm", "2a", 0, 0, 0], ["S", "4f", "1/3", "2/3", 0.5897]]}}, "notes_on_the_results": {"notes": ["Through its 6 S, Tm shares edges with 6 Tm. That count leaves out Cs.", "The formation energy is relative to bcc Cs, hcp Tm (taken without spin, though weak 5d moments would lower that metal by about 25 meV per atom in r²SCAN with 4f frozen) and orthorhombic S₈.", "Another structure of this formula, one from the Materials Project in space group R-3m, lies 3 meV per atom above the crystal, which counts as a tie, and has nearly the same volume.", "The relaxed crystal is itself among the listed phases, one from the Materials Project, and the Materials Project or the COD lists a sample in its space group.", "No moments survive from a start with parallel spins.", "The band gap is indirect, from Γ to M. The least direct gap lies at M."]}, "run_times": {"relaxation_and_ground_state": ["Our DFT code, r²SCAN+rVV10 single point, 2 runs (8 atoms): 10 s (72 k-points, spin-polarised) and 10 s (300 k-points) on 4 vCPUs (AMD EPYC).", "Our DFT code, r²SCAN+rVV10 relaxation (8 atoms, 72 k-points, 5 steps): 11 s on 4 vCPUs (AMD EPYC).", "Our DFT code, r²SCAN+rVV10 single point with band energies, 3 runs (8 atoms, 72 k-points): from 8 s (bands at 10 k-points) to 14 s (bands at 56 k-points) on 4 vCPUs (AMD EPYC), summing to 33 s.", "Together these used 4.3 vCPU-minutes."]}}